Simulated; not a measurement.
{"fragment": "cyclo[C(CHCH3)CHCHCHCH]", "formula": "C7H8", "covered_by": "Al*, 8 in the cell, or 7.4 a nm²", "face": "RuAl(100)", "about": "Part of a network of reactions for the thermal atomic layer deposition of RuAl on itself. The slab was cut from the crystal at rev-vdW-DF2's lattice (a = 2.993 Å), and is 8.8 Å thick, with its lowest 57% of atoms held and Al outermost. In rev-vdW-DF2 it had the lowest surface energy of 8 endings of 5 low-index faces that aren't polar, each in its smallest cell, at chemical potentials midway between those of the film's equilibria with its two neighbouring solids. In rev-vdW-DF2's tests of this slab with Cl, CO and an adatom, a finer k-mesh than the energies' moved an energy of adsorption by up to 0.02 eV (0.9%), a wider cell (where the site was the same) by 0.02 eV (0.9%), and more held layers by 0.02 eV (1.2%), where the percentages are of those energies' mean size.", "method": "Plane-wave PAW DFT in our DFT code. rev-vdW-DF2 made the structures and vibrations, from starts that learned potentials proposed, and r²SCAN+rVV10, optB88-vdW and RPBE are single points on those structures. optB88-vdW is close kin to rev-vdW-DF2, so their agreement shows little. RPBE has no dispersion, so it binds large fragments too weakly, to the slab and to each other. A star marks what is adsorbed. Energies are electronic, with no zero-point energy unless they say so. PET-MAD ran with D3 dispersion. The slab is Al48Ru36, with its lowest 48 atoms held, in a cell of 1.07 nm² by 27.5 Å, with a dipole correction. Its k-mesh is 2×2 shifted for structures and 3×3 for energies, which are extrapolated from a Gaussian smearing of 0.2 eV. Each energy had a search for lower electronic states. rev-vdW-DF2's also tested for a magnet, and the other methods have spin only where it found one. In a bond or a structure the slab's atoms are marked (s) and the layer's (l), and z is from the slab's highest atom under the layer alone. Atoms count as bonded within 1.22 times the sum of their covalent radii plus 0.1 Å, and hollows of different stacking aren't told apart. Wavenumbers are with the slab held still, so by the reduced mass the stretch of a bond to one of its atoms is too low, by up to about half where that atom is much the lighter. The layer is held still too, so the stretch of a heavy atom's bond to one of its light atoms can be several times too low. The layer serves as the surface. Its atoms stay near their places in the lowest arrangement found in which all touch the slab, and none of the slab's moves by over about 1.8 Å. Each energy is taken against that layer alone. Whatever the equation names is added to the whole layer. Whether such a layer would form, or last at a process's temperature, isn't tested here.", "the_layer_alone_in_rev-vdW-DF2": {"copies_by_their_bonds": {"Al to 4 Al": 4, "Al to 4 Al and 1 Ru": 4}, "contacts_of_bonding_length_between_copies": {"Al–Al": 12}}, "known_errors": ["Against 9 binding energies of H, O and small molecules on Ru, Rh and Ir, derived from measurements, the mean absolute error was 0.33 eV (29% of the mean size) in rev-vdW-DF2, 0.49 (43%) in r²SCAN+rVV10, 0.33 (29%) in optB88-vdW and 0.29 (25%) in RPBE. In rev-vdW-DF2, all of them were too strong. RPBE's error is mostly that of NH₃ and two alkanes, which it binds too weakly or not at all. In rev-vdW-DF2, 7 differences between them of over 0.2 eV (0.61 on average) were 25% off, and 100% had the right sign. So rev-vdW-DF2 missed our pass mark (0.2 eV and 25%, with differences under 50% off and 85% right in sign). Trends between faces are barely tested. No measured case had a halogen, a precursor or a large ligand, or was on Mo or a compound.", "That check is of clean faces. Among spectators only two values were checked, water's binding among O on Ru and CO's barrier to burning among O on Rh (with 0.44 of a layer, against the measured 0.5), and the mean absolute error was 0.18 eV (20% of the mean size) in rev-vdW-DF2, 0.33 (37%) in r²SCAN+rVV10, 0.18 (21%) in optB88-vdW and 0.27 (30%) in RPBE. These are too few for a pass.", "A lower arrangement may exist. A fragment that is no step's reactant has seldom had such a start.", "Of 161 random states and tops on covered faces, a search twice as long from another seed found one lower by over 0.1 eV for 29 (18%), by 1.12 eV at most, and only a higher one for 25. It found one for 1 of the 2 that had none.", "In 14 random cases with no spin in the narrower cells, VASP's r²SCAN+rVV10 gave the saddles' heights over their two ends within 0.008 eV of this program's on average (1.0% of their mean size), and 0.04 eV at worst."], "search": "The learned potential PET-MAD relaxed 112 starts, and then 96 changes to the lowest. Another learned potential relaxed the lowest again, with more starts. DFT relaxed 5 of the proposed structures.", "reaction": "cyclo[C(CHCH3)CHCHCHCH](g) → cyclo[C(CHCH3)CHCHCHCH]*", "its_energy_eV": {"covered": {"rev-vdW-DF2": -1.98, "r²SCAN+rVV10": -2.24, "optB88-vdW": -2.05, "RPBE": -0.55, "range": "1.69 eV, 99% of their mean size (0.26 eV without RPBE)", "signs": "agree"}, "clean": {"rev-vdW-DF2": -2.64, "r²SCAN+rVV10": -2.63, "optB88-vdW": -2.68, "RPBE": -1.41}}, "rise_from_the_clean_face_eV": {"rev-vdW-DF2": 0.66, "r²SCAN+rVV10": 0.39, "optB88-vdW": 0.63, "RPBE": 0.85, "range": "0.46 eV, 73% of their mean size (0.27 eV without RPBE)", "signs": "agree"}, "in_rev-vdW-DF2": {"bonded": "C to 1 Al (×3)", "bonded_on_the_clean_face": "C to 1 Al (×5)", "bonds_to_the_slab_Å": {"C5–Al(s)": [2.19], "C8–Al(l)": [2.1], "C14–Al(l)": [2.11]}, "own_bonds_Å": {"C1–C5": 1.52, "C5–C7": 1.44, "C7–C8": 1.45, "C8–C10": 1.47, "C10–C12": 1.36, "C7–C14": 1.45, "C12–C14": 1.47}, "bader_charge_e": -1.55, "bader_charges_e": {"C1": 0.02, "C5": -0.46, "C7": -0.06, "C8": -0.51, "C10": -0.05, "C12": -0.06, "C14": -0.5}, "work_function_eV": {"the_layer_alone": 4.17, "with_it": 3.8}, "structure_Å": "C1 0.00 0.00 2.71; H2 -0.28 0.04 3.78; H3 -0.92 0.29 2.16; H4 0.74 0.79 2.52; C5 0.48 -1.39 2.32; H6 -0.36 -2.10 2.30; C7 1.55 -1.92 3.14; C8 1.63 -3.28 3.60; H9 0.70 -3.78 3.89; C10 2.82 -3.37 4.46; H11 3.13 -4.27 4.99; C12 3.46 -2.17 4.46; H13 4.39 -1.93 4.99; C14 2.75 -1.23 3.58; H15 2.72 -0.16 3.79; Al(s) 1.11 -1.57 0.22; Al(l) 1.81 -4.30 1.78; Al(l) 3.85 -1.10 1.78"}, "doubts": ["Some of these results are doubtful; see the notes after them."], "notes_on_the_results": {"doubts": ["In rev-vdW-DF2 1 of 5 starts of cyclo[C(CHCH3)CHCHCHCH]* didn't stay as they were. The lowest of those moved an atom of the surface by 1.6 Å, 0.11 eV above the given state."]}, "run_times": ["a search for a fragment's layers with the learned potential PET-MAD (108 atoms): 731 s on 16 vCPUs (AMD EPYC).", "anneals by molecular dynamics, and relaxations with a learned potential, and not DFT (92 atoms): 118 s on one shared H100.", "relaxations with a learned potential, and not DFT, 2 runs (92 to 107 atoms): 1 to 20 s each on one shared H100.", "rev-vdW-DF2 relaxation of a slab in our DFT code, 10 runs (92 to 107 atoms): 37 to 284 s each on 16 vCPUs (AMD EPYC, Intel Xeon).", "rev-vdW-DF2 single point on a slab in our DFT code, with a search for lower electronic states, 4 runs (92 to 107 atoms): 19 to 240 s each on 16 vCPUs (AMD EPYC).", "a search for a fragment's poses with the learned potential PET-MAD (107 atoms): 809 s on 16 vCPUs (AMD EPYC).", "r²SCAN+rVV10 single point on a slab in our DFT code, with a search for lower electronic states, 2 runs (92 to 107 atoms): 144 to 193 s each on 16 vCPUs (AMD EPYC, Intel Xeon).", "optB88-vdW single point on a slab in our DFT code, with a search for lower electronic states, 2 runs (92 to 107 atoms): 40 to 100 s each on 16 vCPUs (AMD EPYC, Intel Xeon).", "RPBE single point on a slab in our DFT code, with a search for lower electronic states, 2 runs (92 to 107 atoms): 49 to 108 s each on 16 vCPUs (Intel Xeon).", "rev-vdW-DF2 force constants of an adsorbate by finite differences in our DFT code, 3 runs (107 atoms): 382 to 1,396 s each on 16 vCPUs (AMD EPYC, Intel Xeon)."]}